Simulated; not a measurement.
{"formula": "Nb4Cr3Ru", "space_group": "Pmmm", "property": "Mössbauer parameters", "of": {"nucleus": "99Ru"}, "method": {"name": "r²SCAN", "program": "dft", "known_error": "In our tests its isomer shifts missed 11 measured ones by 0.06 mm/s on average, of a range of 1.9."}, "notes": ["The parameters are for atoms at rest. Velocities are for the γ ray of 89.4 keV. The coupling is eQVzz, for the excited level's tabulated quadrupole moment Q of +231 mb (Stone, IAEA, INDC(NDS)-0833, 2021).", "The hyperfine field rests on the calculated magnetic order, leaves out its orbital and dipolar parts, which can be as large, and isn't given as a value. In our tests on two oxides, with parallel spins, it was 0.9 and 2.9 times the measured one.", "The isomer shift is against Ru metal, from the density at the nucleus by a straight line that is fitted to the measured shifts of 11 sites. Four of those are complex ions, which we calculated in salts of our own choice. We haven't compared this nucleus's calculated couplings with measured ones.", "The gradients are those of the magnetic state, whose order, uneven filling of the orbitals or slight distortion can give a site a gradient or an asymmetry that the structure's symmetry forbids.", "The remaining notes are on the crystal's structure and ground state.", "r²SCAN puts the magnetic metals Cr, Fe and Co too low in energy beside many of their compounds, so one that has been made can seem unstable, most of all where that element is among its competing phases.", "r²SCAN can give a metal moments that are too large, or that the real one lacks, and can choose the wrong order."], "values": {"sites": {"Ru": {"isomer_shift_mm_per_s": 0.14, "quadrupole_coupling_mm_per_s": 0.35, "Vzz_1e21_V_per_m2": 4.57, "asymmetry": 0.05, "Vzz_axis": "along a", "contact_hyperfine_field_T": null}}}, "structure": {"cell": {"a": 3.11, "b": 4.438, "c": 8.747}, "sites": [["Nb", "1a", 0, 0, 0], ["Nb", "1c", 0, 0, 0.5], ["Nb", "2r", 0, 0.5, 0.244], ["Cr", "1f", 0.5, 0.5, 0], ["Cr", "2s", 0.5, 0, 0.2503], ["Ru", "1h", 0.5, 0.5, 0.5]], "relaxed_in": "r²SCAN", "starting_structure": "a guess, made by putting other elements into a known structure and scaling its cell"}, "ground_state": {"method": "r²SCAN", "program": "dft", "energy_above_hull_meV_per_atom": 126, "magnetic_order": "ferromagnetic"}, "notes_on_the_results": {"notes": ["At Ru the calculation gives a contact hyperfine field of −0.4 T, counted as positive along the crystal's net spin moment.", "By Löwdin's projections, Ru's d orbitals hold 7.29 electrons, and dxy + dx²−y² − (dxz + dyz)/2 − dz² is 0.00, with z along the axis of Vzz. These counts move charge from anions to cations, so they compare only between sites with like neighbours, and to about 0.03 electron. A positive imbalance makes Vzz more positive, but uneven p orbitals, which aren't counted, often outweigh it."]}, "run_times": {"this_property": ["r²SCAN single point with electric field gradients, 2 runs (8 atoms, spin-polarised): 55 s (1,400 k-points) and 1.7 min (3,276 k-points) on 16 vCPUs (AMD EPYC).", "r²SCAN single point (8 atoms, 704 k-points, spin-polarised): 49 s on 16 vCPUs (AMD EPYC).", "Together these used 54 vCPU-minutes."]}}